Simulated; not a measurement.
{"formula": "NbVRu2Sb2", "space_group": "Pm", "property": "spin–orbit splittings at the band edges", "method": {"name": "r²SCAN with spin–orbit coupling", "program": "dft", "known_error": "In our tests on 11 semiconductors with no atom heavier than tellurium, r²SCAN's split-off energies were typically 5% under the measured ones (in Carrier and Wei, arXiv:cond-mat/0403409), while its gaps are usually too narrow, and its spin splittings have had only one test against measurement (Sakano et al., arXiv:1205.3005)."}, "notes": ["The bands, and so the gap, were made self-consistent with spin–orbit coupling, with no atom moved.", "Coordinates of k are in the reciprocal axes of the conventional cell."], "caution": "The crystal's structure or ground state is in some doubt; see the notes after the results.", "values": {"r²SCAN_gap_without_the_coupling_eV": 0.4, "r²SCAN_gap_with_the_coupling_eV": 0.4, "valence_top_at": "zone-boundary point k = (0, 0.5, 0)", "conduction_bottom_at": "zone-boundary point k = (0, 0.5, 0.5)", "valence_spin_splitting_meV": 0, "valence_spin_splitting_coefficient_α_eV_Å": "under 0.05", "conduction_spin_splitting_meV": 0, "conduction_spin_splitting_coefficient_α_eV_Å": "under 0.05"}, "structure": {"cell": {"a": 8.605, "b": 4.309, "c": 12.909, "beta": 109.46}, "sites": [["Nb", "1a", 0, 0, 0], ["Nb", "1a", 0.2472, 0, 0.4987], ["Nb", "1a", 0.498, 0, -0.0001], ["Nb", "1b", 0.624, 0.5, 0.7487], ["V", "1a", 0.7482, 0, 0.4963], ["V", "1b", 0.1211, 0.5, 0.7461], ["V", "1b", 0.3749, 0.5, 0.25], ["V", "1b", 0.8728, 0.5, 0.25], ["Ru", "1a", 0.1832, 0, 0.8709], ["Ru", "1a", 0.4394, 0, 0.3735], ["Ru", "1a", 0.6874, 0, 0.8746], ["Ru", "1a", 0.931, 0, 0.372], ["Ru", "1b", 0.0648, 0.5, 0.1284], ["Ru", "1b", 0.3064, 0.5, 0.6243], ["Ru", "1b", 0.5612, 0.5, 0.1275], ["Ru", "1b", 0.8129, 0.5, 0.6205], ["Sb", "1a", 0.1252, 0, 0.2512], ["Sb", "1a", 0.3714, 0, 0.749], ["Sb", "1a", 0.6229, 0, 0.2496], ["Sb", "1a", 0.8736, 0, 0.7447], ["Sb", "1b", 0.2477, 0.5, 0.9984], ["Sb", "1b", 0.4999, 0.5, 0.4976], ["Sb", "1b", 0.751, 0.5, 0.003], ["Sb", "1b", 0.9944, 0.5, 0.4955]], "relaxed_in": "r²SCAN", "starting_structure": "a calculated one from the Open Quantum Materials Database"}, "ground_state": {"method": "r²SCAN", "program": "dft", "energy_above_hull_meV_per_atom": 16, "magnetic_order": "none"}, "notes_on_the_results": {"notes": ["Without the coupling, neither edge is a threefold level that lies clear of the other bands, so no split-off energy is given.", "Spins at the valence edge: the band's two branches lie within 1 meV of each other. Near the zone-boundary point k = (0, 0.5, 0) they have no splitting that is linear in k, or one with a coefficient under 0.05 eV Å. The fit gives about 0.041, which is too small to be resolved here.", "Spins at the conduction edge: the band's two branches lie within 1 meV of each other. Near the zone-boundary point k = (0, 0.5, 0.5) they have no splitting that is linear in k, or one with a coefficient under 0.05 eV Å. The fit gives about 0.008, which is too small to be resolved here.", "The remaining notes are on the crystal's structure and ground state.", "In r²SCAN, a gap as narrow as this crystal's is often half the real one, or less."]}, "run_times": {"this_property": ["r²SCAN+SOC single point with band energies (24 atoms, 48 k-points, with a search for the band edges over many further k-points): 4.3 min on 16 vCPUs (AMD EPYC)."]}}